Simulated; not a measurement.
{"formula": "Ba3PbTe4", "space_group": "Pmmm", "property": "relaxed structure and formation energy", "method": {"name": "r²SCAN+rVV10", "program": "dft", "known_error": "On compounds with a large volume per atom in our tests, it missed measured formation enthalpies by 0.06 eV per atom and volumes by 1.7% on average. Its competing phases and elements may have used any of our builds. Put on one zero, their energies agreed within 0.13 meV per atom in nine of ten, but about one magnetic run in fifty ended in another state."}, "notes": ["A learned potential took the relaxation's first steps, and DFT finished it. No distortion of lower symmetry was looked for, except any that an order of spins or orbitals brings, so the crystal may be unstable against one.", "The values with spin–orbit coupling rest on a further run, with no atom moved. All the others leave it out. In our tests on four compounds of Pb, formation energies lay 0.12 eV per atom below measured enthalpies on average without the coupling, and 0.03 below with it.", "The hull is built from a list of measured and predicted phases of these elements, in the same method. Most of those were relaxed by a learned potential and then loosely by DFT, which in a few left the potential's cell as it was.", "Without spin–orbit coupling, which lowers free atoms of Tl, Pb, Bi and Po, the cohesive energy is too high.", "A label such as Ba1 counts that element's sites, in the structure's order.", "The formation energy is relative to bcc Ba, fcc Pb and trigonal Te.", "Without spin–orbit coupling, the gap in r²SCAN+rVV10 of a compound of Pb, Bi or Po can be far wider than the real one, as it is in PbTe and Bi₂Te₃.", "With spin–orbit coupling a gap in r²SCAN+rVV10 is usually too narrow, so it needn't be nearer the real one than the gap without."], "values": {"formation_energy_eV_per_atom": -1.678, "energy_above_hull_meV_per_atom": 29, "cohesive_energy_eV_per_atom": 4.15, "band_gap_eV": 1.86, "gap_is_direct": false, "least_direct_gap_eV": 1.97, "density_g_per_cm3": 5.72, "volume_Å3_per_atom": 41.01, "magnetic_order": "none", "formation_energy_with_spin_orbit_eV_per_atom": -1.648, "band_gap_with_spin_orbit_eV": 1.31, "least_direct_gap_with_spin_orbit_eV": 1.59, "dimensions_of_bonding": 3, "is_polar": false, "nearest_neighbours_Å": {"Pb–Te": 3.36, "Ba–Te": 3.42}, "neighbours": {"Ba1": "6 Te (2 at 3.45 and 4 at 3.54 Å) [BaTe₆ octahedron, angles 87 to 93°]", "Ba2": "6 Te (2 at 3.42, 2 at 3.45 and 2 at 3.48 Å) [BaTe₆ octahedron]", "Pb": "6 Te (4 at 3.36 and 2 at 3.45 Å) [PbTe₆ octahedron, angles 87 to 93°]", "Te1": "6 Ba (2 at 3.45 and 4 at 3.48 Å)", "Te2": "4 Ba at 3.42 Å and 2 Pb at 3.45 Å", "Te3": "2 Pb at 3.36 Å and 4 Ba (2 at 3.45 and 2 at 3.54 Å)"}, "lowest_mixture_of_other_formulas": [{"formula": "BaTe", "space_group": "Fm-3m", "share_of_atoms": 0.75, "formation_energy_eV_per_atom": -2.114, "structure_is_from": "the Materials Project"}, {"formula": "PbTe", "space_group": "Fm-3m", "share_of_atoms": 0.25, "formation_energy_eV_per_atom": -0.489, "structure_is_from": "the Materials Project"}], "energy_above_that_mixture_meV_per_atom": 29}, "structure": {"cell": {"a": 4.871, "b": 6.901, "c": 9.76}, "sites": [["Ba", "1a", 0, 0, 0], ["Ba", "2t", 0.5, 0.5, 0.2542], ["Pb", "1c", 0, 0, 0.5], ["Te", "1e", 0, 0.5, 0], ["Te", "1g", 0, 0.5, 0.5], ["Te", "2s", 0.5, 0, 0.2633]], "relaxed_in": "r²SCAN+rVV10", "before_relaxation": {"source": "a calculated one, made by putting other elements into a structure from the Materials Project or the Crystallography Open Database and relaxing it with the learned potential PET-OMat", "space_group": "Pmmm", "cell": {"a": 4.93, "b": 6.976, "c": 9.861}, "sites": [["Ba", "1a", 0, 0, 0], ["Ba", "2t", 0.5, 0.5, 0.2542], ["Pb", "1c", 0, 0, 0.5], ["Te", "1e", 0, 0.5, 0], ["Te", "1g", 0, 0.5, 0.5], ["Te", "2s", 0.5, 0, 0.2639]]}}, "notes_on_the_results": {"notes": ["Through its 6 Te, Ba1 shares edges with 10 Ba and 2 Pb, and corners with 2 Ba (Ba–Te–Ba 180°) and 4 Pb. Through its 6 Te, Ba2 shares edges with 8 Ba and 4 Pb, and corners with 6 Ba (Ba–Te–Ba 177 to 180°). Through its 6 Te, Pb shares edges with 10 Ba and 2 Pb, and corners with 4 Ba and 2 Pb (Pb–Te–Pb 180°).", "Another structure of this formula, one from Alexandria in space group P2/c, lies 3 meV per atom below the crystal, which counts as a tie, and has nearly the same volume.", "No moments survive from a start with parallel spins.", "The band gap is indirect, from Γ to the zone-boundary point k = (0.5, 0.5, 0). The least direct gap lies at the zone-boundary point k = (0.5, 0.5, 0). Here k is in the reciprocal axes of the conventional cell."]}, "run_times": {"relaxation_and_ground_state": ["The learned potential PET-MAD, first guess at the structure, which DFT may not use (8 atoms): 10 s on 4 vCPUs (AMD EPYC).", "r²SCAN+rVV10 single point, 2 runs (8 atoms): 8 s (16 k-points) and 12 s (36 k-points, spin-polarised) on 4 vCPUs (Intel Xeon 6975P-C).", "r²SCAN+rVV10 relaxation (8 atoms, 36 k-points, 5 steps): 27 s on 4 vCPUs (AMD EPYC 7R43).", "r²SCAN+rVV10 relaxation (8 atoms, 120 k-points, 4 steps): 6 s on 16 vCPUs (AMD EPYC).", "r²SCAN+rVV10 single point with band energies (8 atoms, 36 k-points, bands at 55 k-points): 11 s on 16 vCPUs (AMD EPYC).", "r²SCAN+rVV10 single point with band energies (8 atoms, 36 k-points, bands at 8 k-points): 7 s on 4 vCPUs (Intel Xeon 6975P-C).", "r²SCAN+rVV10+SOC single point with band energies (8 atoms, 16 k-points, bands at 14 k-points): 17 s on 4 vCPUs (AMD EPYC 9R45).", "r²SCAN+rVV10+SOC single point with band energies (8 atoms, 16 k-points, with a search for the band edges over many further k-points): 3 s on one H100 GPU.", "Together these used 9.9 vCPU-minutes and 3 s of an H100."]}}